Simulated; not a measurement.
{"formula": "LaIrAs", "space_group": "I4_1md", "property": "surface energy and work function", "of": {"face": "(1 1 2)", "terminations": ["Ir, with La at 0.48 Å beneath it as cut", "As, with La at 0.44 Å beneath it as cut"]}, "method": {"name": "r²SCAN on a slab", "program": "dft", "known_error": "In our r²SCAN tests, work functions were 0.2 eV too low on average and up to 0.7 (37 faces of 16 crystals), and five elements' mean surface energies within 21% of measurement; compounds' are untested."}, "notes": ["The surface stress is rough: in our test on one face of a metal, it went from 0.8 to 1.9 N/m with the mesh and the thickness.", "The cut breaks 12.5 La–As (3.21 to 3.31 Å), 12.5 La–Ir (3.22 to 3.25 Å) and 4.2 Ir–As (2.46 Å) bonds per nm², for the two new faces together.", "The slab's two sides differ, so its energy and stress are their means, and any pair of numbers is in the order of the terminations.", "The slab is bare and stoichiometric. A learned potential (PET-OMat) chose its cut and starting positions, from which r²SCAN relaxed it, with its middle held. A reconstruction may have been missed, and no other thickness was tried.", "The values leave out spin–orbit coupling."], "values": {"mean_surface_energy_J_per_m2": 0.98, "work_function_eV": [3.47, 3.72], "mean_tensile_surface_stress_averaged_over_directions_N_per_m": 0.9, "outer_atoms_move_out_from_slab_middle_A": [{"Ir": -0.5}, {"As": -0.08}]}, "structure": {"cell": {"a": 4.225, "c": 14.901}, "sites": [["La", "4a", 0, 0, 0], ["Ir", "4a", 0, 0, 0.4135], ["As", "4a", 0, 0, 0.5792]], "relaxed_in": "r²SCAN", "starting_structure": "a calculated one from the Materials Project", "slab": {"atoms": 30, "thickness_A": 13.9, "surface_cell": {"a": 5.97, "b": 8.03, "gamma": 90.0}}}, "ground_state": {"method": "r²SCAN", "program": "dft", "energy_above_hull_meV_per_atom": 56, "magnetic_order": "none"}, "run_times": {"this_property": ["The learned potential PET-OMat, first guess at the structure, which DFT may not use (6 atoms): 9 s on 4 vCPUs (Intel Xeon).", "The learned potential PET-OMat, screening and relaxations of candidate slabs, 3 runs (at most 112 atoms): from 24 s (1 face) to 2.2 min (12 faces) on 16 vCPUs (AMD EPYC), summing to 3.2 min.", "r²SCAN relaxation in a fixed cell, 4 runs (cell with vacuum): from 24 s (12 atoms, 81 k-points, 5 steps) to 2.0 min (24 atoms, 45 k-points, 8 steps) on 16 vCPUs (AMD EPYC), summing to 5.0 min.", "r²SCAN single point, 5 runs: from 20 s (12 atoms, 169 k-points, cell with vacuum) to 97 s (24 atoms, 91 k-points, cell with vacuum) on 16 vCPUs (AMD EPYC), summing to 4.7 min.", "r²SCAN single point, 3 runs (6 atoms): from 94 s (1,521 k-points) to 2.7 min (1,680 k-points) on 4 vCPUs (AMD EPYC), summing to 6.7 min.", "Together these used 3.9 vCPU-hours.", "These runs were for 4 cuts of its faces together."]}}